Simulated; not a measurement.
{"title": "HF replacing H on (*Ge)(*GeH)(*Si)SiH, on Si₀.₅Ge₀.₅(100)-(2×1), with one H on each dimer atom, at site 2", "sort": "exchange of an end group", "process": "chemical etching, by neutral molecules or atoms in a vacuum, with no ions, light or solvent", "equation": "(*Ge)(*GeH)(*Si)SiH + HF(g) → (*Ge)(*GeH)(*Si)SiF + H₂(g)", "notation": "A star marks an atom that is bound to the rest of the solid, a dot a dangling bond, and (g) one molecule or atom in the gas.", "surface": "Si₀.₅Ge₀.₅(100)-(2×1), with one H on each dimer atom.", "molecules": ["HF, hydrogen fluoride"], "series": [{"series": "A molecule breaks one of a surface atom's bonds (the proton's relay: none; the surface: Si₀.₅Ge₀.₅(100)-(2×1), with one H on each dimer atom; the site: 2; the bond: to H; the atom's end groups: H; the atom's bonds to the solid: 3)", "what_changes": "the etchant", "here": "HF"}, {"series": "A molecule breaks one of a surface atom's bonds (the etchant: HF; the surface: Si₀.₅Ge₀.₅(100)-(2×1), with one H on each dimer atom; the site: 2; the bond: to H; the atom's end groups: H; the atom's bonds to the solid: 3)", "what_changes": "the proton's relay", "here": "none"}, {"series": "A molecule breaks one of a surface atom's bonds (the etchant: HF; the proton's relay: none; the atom's end groups: H; the atom's bonds to the solid: 3; the kind of bond: an end group's)", "what_changes": "the surface and its site", "here": "Si₀.₅Ge₀.₅(100)-(2×1), with one H on each dimer atom; site 2; (*Ge)(*GeH)(*Si)SiH; bond to H"}], "method": {"slab": "The slab was cut from the bulk crystal, with 7 atomic layers and an H-capped back. The lowest 2 layers and their H are held. For this record DFT relaxed all but the 32 held atoms of the slab's 80 (Ge₂₈Si₂₈H₂₄), in a periodic cell of 11.07 by 11.07 Å at 90° (1.22 nm²) that is 25 Å high.", "dft": "Plane-wave PAW DFT, with a cutoff of 570 eV (around which the plane waves fade out), a 2×2 mesh of k-points shifted from Γ by 0.5 and 0.5 of a step, Gaussian smearing of 0.01 eV and a dipole correction. Each gas is one molecule in a box, at the same cutoff. Structures were converged on r²SCAN+rVV10's own forces, to 0.03 eV/Å unless a doubt says otherwise, by our optimiser, in which a learned potential only chooses the next point. Each energy is then a single point with a search for lower electronic states, magnetic ones included. The values in HSE06-D3(BJ), rev-vdW-DF2, RPBE and ωB97M-V are such single points on r²SCAN+rVV10's structures, and not those methods' own minima or saddles. RPBE has no dispersion term, so can put a state that dispersion binds, as it does a large adsorbed molecule, far too high. The values on a finer k-mesh are single points on the same structures.", "search": "Paths were searched with the potential PET-MAD (PET-MAD-S 1.6, learned from r²SCAN without spin), with D3(BJ) added. From 1 choice of reacting atoms it relaxed 112 poses with the bonds half made, tried to climb from 16 of them to saddles, and drove the bonds from 10 other starts, and found 26 paths, repeats included. 5 of the lowest paths were then tried in DFT. The record gives one that runs downhill from the gas if there is one, and otherwise the lowest, preferring those without side reactions. Each saddle has a negative curvature in DFT, and was followed down on both sides. A lower path, or another reaction altogether, may exist. Any barrier between the gas and the path's start wasn't searched for in DFT. Beside those counts, a second search from 40 new starts, with another learned potential, offered DFT two further paths. The lowest product was also sought by a second search, from new starts.", "clusters": "A value “on a cluster” is the slab's in ωB97M-V, plus the named method's less ωB97M-V's on H11FGe2Si2, which is cut from each structure around the reacting atoms, with H on its 8 cut bonds. A gas is its own cluster. Those runs are the DFT code's, all-electron and scalar-relativistic, with the functionals in x2c-TZVPPall with added diffuse functions, and with no counterpoise correction. CCSD(T) is on restricted Hartree–Fock orbitals, with a frozen core and frozen natural orbitals, in x2c-TZVPPall, and MP2 adds the step to x2c-QZVPPall with diffuse functions, without extrapolating. Whatever the cluster leaves out, such as most of a molecule's binding by dispersion, stays the hybrid's. As a test of the cut, the change from r²SCAN+rVV10 to ωB97M-V in the barrier differs by 0.03 eV between cluster and slab, or 2% of that value.", "zero_point_terms": "They are harmonic, from the vibrations of 8 atoms at and around the reacting bonds, with all the others held.", "warnings": "The optimiser's points go through the program's interface for dynamics, which can warn of a trajectory's energy whenever the search jumps to an unrelated structure. A real change of electronic state at a given structure shows against its single point, and is then listed as a doubt."}, "known_errors": ["Where 17 saddles from the same search were set against experiments, mostly for small molecules on silicon and metals, r²SCAN+rVV10's energy from the gas was off by 0.38 eV on average (70% of their mean size), and too low in 16. Against seven measured activation energies of eliminations from silanes, halodisilanes and germanes in the gas, r²SCAN+rVV10 with zero-point terms was off by 0.18 eV on average (8%), and missed our mark on the changes between like reactions (0.28 eV off, or about 100% of their mean size). On those molecules ωB97M-V (7%) and CCSD(T) (5%) met our marks. The highest step of one atom's removal didn't predict the measured activation energies of eight whole etches of Si and SiO₂, and missed our mark. Three of those, all by halogens or their atoms, had a stage for which no path to a stable product was found, and the other five were off by 0.8 eV on average (about 80%).", "In a random 44 steps with a whole barrier, a harder search from another seed moved that by a mean 0.04 eV (3%), and lowered no highest saddle by over 0.05 eV, but in two it found only a barrier 0.3 or 0.5 eV (5 or 48%) higher. Of eight with a partial or stray path, it lowered one by 1.05 eV (75% of those barriers' mean). Of 11 with no barrier, it gave a saddle in one. ", "Energies are electronic ones, extrapolated to no smearing, with no zero-point, thermal or entropy terms and no spin–orbit coupling. They hold for this slab and coverage, and the slab's size wasn't varied for this case."], "doubts": ["The alloy is one random arrangement, with each layer half Ge and every dimer Si–Ge, whereas Ge gathers at a real face."], "reacting_bonds": {"mechanism_searched": "The reacting Si atom gains F, and the H atom from which it parts gains H.", "site_and_mechanism": "directly", "bonds_to_form": ["Si49–F81", "H73–H82"], "bonds_to_break": ["F81–H82", "Si49–H73"]}, "outcome": "One saddle was found on the path.", "values": [{"quantity": "barrier", "definition": "The energy of the saddle less that of the path's start.", "eV": {"r²SCAN+rVV10": 1.31, "CCSD(T) on a cluster": 1.62, "HSE06-D3(BJ)": 1.43, "rev-vdW-DF2": 1.21, "RPBE": 1.3, "ωB97M-V": 1.49, "r²SCAN+rVV10 on a finer k-mesh": 1.31}, "agreement": "The slab's 4 methods with dispersion span 0.28 eV, or 21% of r²SCAN+rVV10's value.", "zero_point_term_to_add_eV": {"r²SCAN+rVV10": -0.09}}, {"quantity": "saddle's energy from the gas", "definition": "The energy of the saddle less that of the reactants apart. It's negative where the saddle lies below the gas's level.", "eV": {"r²SCAN+rVV10": 1.07, "CCSD(T) on a cluster": 1.43, "HSE06-D3(BJ)": 1.24, "rev-vdW-DF2": 1.02, "RPBE": 1.34, "ωB97M-V": 1.28, "r²SCAN+rVV10 on a finer k-mesh": 1.07}, "agreement": "The slab's 4 methods with dispersion agree on the sign, and span 0.26 eV, or 24% of r²SCAN+rVV10's value. RPBE, without dispersion, has the same sign as r²SCAN+rVV10.", "zero_point_term_to_add_eV": {"r²SCAN+rVV10": -0.04}}, {"quantity": "reverse barrier", "definition": "The energy of the saddle less that of the path's end.", "eV": {"r²SCAN+rVV10": 2.15, "CCSD(T) on a cluster": 2.43, "HSE06-D3(BJ)": 2.17, "rev-vdW-DF2": 2.07, "RPBE": 2.19, "ωB97M-V": 2.3, "r²SCAN+rVV10 on a finer k-mesh": 2.15}, "agreement": "The slab's 4 methods with dispersion span 0.23 eV, or 11% of r²SCAN+rVV10's value.", "zero_point_term_to_add_eV": {"r²SCAN+rVV10": 0.02}}, {"quantity": "largest rise", "definition": "Each method's own largest rise from one state to a later one, between the reactants and the products, among the states that it calculated. In r²SCAN+rVV10 it's from the path's start to the saddle.", "eV": {"r²SCAN+rVV10": 1.31, "CCSD(T) on a cluster": 1.62, "HSE06-D3(BJ)": 1.43, "rev-vdW-DF2": 1.21, "RPBE": 1.34, "ωB97M-V": 1.49, "r²SCAN+rVV10 on a finer k-mesh": 1.31}, "agreement": "The slab's 4 methods with dispersion span 0.28 eV, or 21% of r²SCAN+rVV10's value.", "zero_point_term_to_add_eV": {"r²SCAN+rVV10": -0.09}}, {"quantity": "adsorption energy", "definition": "The energy of the path's start less that of the reactants apart. It's negative where the gas binds, before it reacts. Only places near the reacting sites were searched.", "eV": {"r²SCAN+rVV10": -0.24, "CCSD(T) on a cluster": -0.19, "HSE06-D3(BJ)": -0.19, "rev-vdW-DF2": -0.19, "RPBE": 0.04, "ωB97M-V": -0.21, "r²SCAN+rVV10 on a finer k-mesh": -0.24}, "agreement": "The slab's 4 methods with dispersion agree on the sign, and span 0.05 eV, or 21% of r²SCAN+rVV10's value. RPBE, without dispersion, has the opposite sign to r²SCAN+rVV10.", "zero_point_term_to_add_eV": {"r²SCAN+rVV10": 0.04}}, {"quantity": "reaction energy", "definition": "The energy of the products apart less that of the reactants apart. It's negative where the step releases energy. The surface after was relaxed from this path's end, and may not be in its lowest form.", "eV": {"r²SCAN+rVV10": -1.04, "CCSD(T) on a cluster": -0.93, "HSE06-D3(BJ)": -0.86, "rev-vdW-DF2": -1.0, "RPBE": -0.87, "ωB97M-V": -0.96, "r²SCAN+rVV10 on a finer k-mesh": -1.04}, "agreement": "The slab's 4 methods with dispersion agree on the sign, and span 0.18 eV, or 17% of r²SCAN+rVV10's value. RPBE, without dispersion, has the same sign as r²SCAN+rVV10.", "zero_point_term_to_add_eV": {"r²SCAN+rVV10": -0.12}}, {"quantity": "reaction energy before anything leaves", "definition": "The energy of the path's end less that of the reactants apart.", "eV": {"r²SCAN+rVV10": -1.08, "CCSD(T) on a cluster": -0.99, "HSE06-D3(BJ)": -0.93, "rev-vdW-DF2": -1.05, "RPBE": -0.84, "ωB97M-V": -1.02, "r²SCAN+rVV10 on a finer k-mesh": -1.08}, "agreement": "The slab's 4 methods with dispersion agree on the sign, and span 0.15 eV, or 14% of r²SCAN+rVV10's value. RPBE, without dispersion, has the same sign as r²SCAN+rVV10.", "zero_point_term_to_add_eV": {"r²SCAN+rVV10": -0.06}}, {"quantity": "desorption energy of what leaves", "definition": "The energy of the products apart less that of the path's end. It includes the surface's relaxation afterwards, and no barrier to it was searched for.", "eV": {"r²SCAN+rVV10": 0.04, "CCSD(T) on a cluster": 0.06, "HSE06-D3(BJ)": 0.07, "rev-vdW-DF2": 0.05, "RPBE": -0.03, "ωB97M-V": 0.06, "r²SCAN+rVV10 on a finer k-mesh": 0.04}, "agreement": "The slab's 4 methods with dispersion agree on the sign, and span 0.03 eV.", "zero_point_term_to_add_eV": {"r²SCAN+rVV10": -0.06}}], "rate_constants": {"about": "log₁₀ of rates in s⁻¹ over one saddle at one site, by harmonic transition-state theory. Each takes its method's energies, and r²SCAN+rVV10's quantum vibrations of the atoms that the zero-point terms cover, with those under 50 cm⁻¹ raised to that. The spread is that of the methods with dispersion. It isn't the whole error, since tunnelling, other paths, anharmonic motion and the other atoms' entropy are left out. None is given where a barrier is too low for the theory, or from a molecule that the method binds by under 3kT. They haven't been checked against measurements, and aren't rates of growth or etching.", "tables": [{"of": "From the gas over the saddle. It's for a free site and an ideal gas at 1 Torr, and holds while adsorbed molecules mostly desorb again. None is given where they would mostly fill the site.", "rates": [{"celsius": 25, "log10_per_second": {"r²SCAN+rVV10": -14.0, "CCSD(T) on a cluster": -20.1, "HSE06-D3(BJ)": -16.8, "rev-vdW-DF2": -13.2, "RPBE": -18.6, "ωB97M-V": -17.5}, "spread_in_decades": 6.9}, {"celsius": 250, "log10_per_second": {"r²SCAN+rVV10": -6.6, "CCSD(T) on a cluster": -10.1, "HSE06-D3(BJ)": -8.2, "rev-vdW-DF2": -6.1, "RPBE": -9.2, "ωB97M-V": -8.6}, "spread_in_decades": 4.0}, {"celsius": 600, "log10_per_second": {"r²SCAN+rVV10": -2.5, "CCSD(T) on a cluster": -4.6, "HSE06-D3(BJ)": -3.5, "rev-vdW-DF2": -2.2, "RPBE": -4.1, "ωB97M-V": -3.7}, "spread_in_decades": 2.4}]}, {"of": "From the path's start over the saddle. The molecule can desorb instead, so this doesn't rank gases by how readily they react.", "rates": [{"celsius": 25, "log10_per_second": {"r²SCAN+rVV10": -8.5, "CCSD(T) on a cluster": -13.8, "HSE06-D3(BJ)": -10.6, "rev-vdW-DF2": -6.9, "RPBE": null, "ωB97M-V": -11.6}, "spread_in_decades": 6.9}, {"celsius": 250, "log10_per_second": {"r²SCAN+rVV10": 0.3, "CCSD(T) on a cluster": -2.7, "HSE06-D3(BJ)": -0.8, "rev-vdW-DF2": 1.2, "RPBE": null, "ωB97M-V": -1.4}, "spread_in_decades": 3.9}]}]}, "notes": ["A separate search over sites and conformers found no product of this equation alone that lies more than 0.05 eV below this path's."], "states": {"about": "All of these are r²SCAN+rVV10's, unless a key names another method. An atom's number is its place in the cell, and a bonded neighbour is any atom within about 1.3 times the sum of the covalent radii, which at a saddle can be a mere contact. Energies count from the surface before the step, with any arriving gas far away. An imaginary wavenumber is from DFT's curvature along a direction that the optimiser's model gave, so its size is a lower limit. Stiff vibrations are the harmonic ones above 1300 cm⁻¹, of the atoms around the reacting bonds alone. Bader's charges are left out where their basins were doubtful, and on a slab with covalent bonds between like atoms, where their signs can mislead. Löwdin's are on another scale, and are too positive by the electrons that their orbitals miss, as their mean shows. A slab's gap and edges are those of the whole thin slab at its k-points, surface states and underside included, so they aren't the material's own. Those points omit Γ, so they can overstate even the slab's gap, and serve only to compare states. Where a molecule has no bound empty level, its LUMO is a state of its box. The dipole is the whole cell's, and is positive where its positive end is on top.", "in_order": [{"state": "the surface before the step", "is": "a minimum", "lengths_Å": {"Si49–H73": 1.49}, "stiff_vibrations_per_cm": [2055, 2160], "bonded_neighbours_Å": {"Si49": "H73 1.49, Si42 2.36, Ge41 2.40, Ge52 2.45", "H73": "Si49 1.49"}, "loewdin_charges_e": {"Si49": 0.2, "H73": -0.04, "mean of all atoms": 0.03}, "gap_eV": {"r²SCAN+rVV10": 1.68, "HSE06-D3(BJ)": 2.07}, "band_edges_from_the_vacuum_eV": {"r²SCAN+rVV10": {"highest_filled": -5.06, "lowest_empty": -3.38}, "HSE06-D3(BJ)": {"highest_filled": -5.27, "lowest_empty": -3.2}}, "dipole_e_Å": 0.01}, {"state": "the arriving gas", "is": "a molecule of HF", "lengths_Å": {"F81–H82": 0.92}, "stiff_vibrations_per_cm": [4095], "bonded_neighbours_Å": {"F81": "H82 0.92", "H82": "F81 0.92"}, "loewdin_charges_e": {"F81": -0.46, "H82": 0.53, "mean of all atoms": 0.04}, "homo_lumo_gap_eV": {"r²SCAN+rVV10": 9.73, "HSE06-D3(BJ)": 10.74}}, {"state": "the path's start", "is": "a minimum", "energy_eV": -0.24, "lengths_Å": {"Si49–F81": 3.47, "H73–H82": 1.75, "F81–H82": 0.93, "Si49–H73": 1.51}, "stiff_vibrations_per_cm": [2051, 2061, 3811], "bonded_neighbours_Å": {"Si49": "H73 1.51, Si42 2.36, Ge41 2.39, Ge52 2.45", "H73": "Si49 1.51", "F81": "H82 0.93", "H82": "F81 0.93"}, "loewdin_charges_e": {"Si49": 0.18, "H73": -0.09, "F81": -0.45, "H82": 0.49, "mean of all atoms": 0.03}, "gap_eV": {"r²SCAN+rVV10": 1.67, "HSE06-D3(BJ)": 2.06}, "dipole_e_Å": -0.01}, {"state": "the saddle", "is": "a saddle", "energy_eV": 1.07, "lengths_Å": {"Si49–F81": 2.02, "H73–H82": 0.94, "F81–H82": 1.26, "Si49–H73": 1.71}, "angles_deg": {"H82–F81–Si49": 62, "H73–Si49–F81": 69, "F81–H82–H73": 148, "Si49–H73–H82": 81}, "imaginary_wavenumber_per_cm": 993, "stiff_vibrations_per_cm": [1669, 2036, 2117], "bonded_neighbours_Å": {"Si49": "H73 1.71, H82 1.82, F81 2.02, Si42 2.34, Ge41 2.38, Ge52 2.51", "H73": "H82 0.94, Si49 1.71", "F81": "H82 1.26, Si49 2.02", "H82": "H73 0.94, F81 1.26, Si49 1.82"}, "loewdin_charges_e": {"Si49": 0.5, "H73": -0.04, "F81": -0.51, "H82": 0.31, "mean of all atoms": 0.03}, "gap_eV": {"r²SCAN+rVV10": 1.62, "HSE06-D3(BJ)": 2.02}, "dipole_e_Å": 0.07}, {"state": "the path's end", "is": "a minimum", "energy_eV": -1.08, "lengths_Å": {"Si49–F81": 1.61, "H73–H82": 0.74, "F81–H82": 2.67, "Si49–H73": 4.02}, "stiff_vibrations_per_cm": [2064, 4405], "bonded_neighbours_Å": {"Si49": "F81 1.61, Si42 2.36, Ge41 2.39, Ge52 2.45", "H73": "H82 0.74", "F81": "Si49 1.61", "H82": "H73 0.74"}, "loewdin_charges_e": {"Si49": 0.73, "H73": 0.03, "F81": -0.47, "H82": 0.04, "mean of all atoms": 0.03}, "gap_eV": {"r²SCAN+rVV10": 1.62, "HSE06-D3(BJ)": 2.02}, "dipole_e_Å": -0.1}, {"state": "the surface after the step", "is": "a minimum", "lengths_Å": {"Si49–F81": 1.61}, "stiff_vibrations_per_cm": [2058], "bonded_neighbours_Å": {"Si49": "F81 1.61, Si42 2.36, Ge41 2.39, Ge52 2.45", "F81": "Si49 1.61"}, "loewdin_charges_e": {"Si49": 0.73, "F81": -0.47, "mean of all atoms": 0.03}, "gap_eV": {"r²SCAN+rVV10": 1.62, "HSE06-D3(BJ)": 2.02}, "band_edges_from_the_vacuum_eV": {"r²SCAN+rVV10": {"highest_filled": -5.23, "lowest_empty": -3.61}, "HSE06-D3(BJ)": {"highest_filled": -5.45, "lowest_empty": -3.43}}, "dipole_e_Å": -0.1}, {"state": "the leaving gas", "is": "a molecule of H₂", "lengths_Å": {"H73–H82": 0.74}, "stiff_vibrations_per_cm": [4428], "bonded_neighbours_Å": {"H73": "H82 0.74", "H82": "H73 0.74"}, "loewdin_charges_e": {"H73": 0.04, "H82": 0.04, "mean of all atoms": 0.04}, "homo_lumo_gap_eV": {"r²SCAN+rVV10": 10.91, "HSE06-D3(BJ)": 11.49}}]}, "structures": {"about": "Positions in Å of the reacting groups and the atoms that hold them, with the vacuum along +z. The minima and saddles are r²SCAN+rVV10's. The slab is periodic in its plane, so two bonded atoms may be printed a cell apart.", "the path's start": "Ge41 4.21 4.07 13.94; Si42 7.00 6.84 13.83; Si49 6.08 5.06 15.07; Ge52 7.79 3.31 15.15; H73 5.74 5.48 16.48; F81 5.41 8.14 16.52; H82 5.55 7.22 16.55", "the saddle": "Ge41 4.19 4.04 13.92; Si42 7.02 6.87 13.81; Si49 5.97 5.16 15.04; Ge52 7.73 3.37 15.15; H73 6.14 5.21 16.74; F81 4.68 6.48 15.87; H82 5.45 5.85 16.64", "the path's end": "Ge41 4.22 4.08 13.95; Si42 6.99 6.85 13.84; Si49 6.07 5.07 15.09; Ge52 7.78 3.31 15.16; H73 8.58 5.45 18.20; F81 5.69 5.52 16.59; H82 7.88 5.66 18.12"}, "run_times": ["search for the step's paths with the learned potential PET-MAD and D3(BJ) (82 atoms): 478 s on 16 vCPUs (Intel Xeon).", "starts for a second search with the learned potential PET-MAD and D3(BJ) (82 atoms): 228 s on 8 vCPUs (AMD EPYC).", "searches for saddles and their ends with a learned potential, and not DFT (82 atoms): 29 s on one shared H100.", "single points on a second search's paths with the learned potential PET-MAD and D3(BJ) (82 atoms): 29 s on 4 vCPUs (AMD EPYC).", "r²SCAN+rVV10 relaxation, with the learned potential PET-MAD choosing the steps, 8 runs (80 to 82 atoms): 38 to 159 s each on 16 vCPUs (AMD EPYC, Intel Xeon).", "r²SCAN+rVV10 single point, with a search for lower electronic states, 12 runs (80 to 82 atoms): 77 to 269 s each on 16 vCPUs (AMD EPYC, Intel Xeon).", "r²SCAN+rVV10 relaxation of a molecule in the DFT code, with the learned potential PET-MAD choosing the steps, 2 runs (2 atoms): 11 to 25 s each on 8 vCPUs (AMD EPYC).", "r²SCAN+rVV10 single point of a molecule in the DFT code, with a search for lower electronic states, 4 runs (2 atoms): 13 to 27 s each on 8 vCPUs (AMD EPYC).", "r²SCAN+rVV10 search for saddles and their ends in the DFT code, with the learned potential PET-MAD choosing the steps (82 atoms): 916 s on 16 vCPUs (AMD EPYC).", "search for the lowest product with the learned potential PET-MAD and D3(BJ) (82 atoms): 81 s on 16 vCPUs (AMD EPYC).", "first guesses at the step's saddles with the learned potential PET-MAD and D3(BJ) (82 atoms): 222 s on 16 vCPUs (AMD EPYC).", "relaxations with a learned potential, and not DFT (80 atoms): 13 s on one shared H100.", "checks of the proposed structures with the learned potential PET-MAD and D3(BJ) (82 atoms): 21 s on 8 vCPUs (AMD EPYC).", "rev-vdW-DF2 single point of a molecule in the DFT code, with a search for lower electronic states, 2 runs (2 atoms): 9 to 19 s each on 8 vCPUs (AMD EPYC).", "RPBE single point of a molecule in the DFT code, with a search for lower electronic states, 2 runs (2 atoms): 6 to 9 s each on 8 vCPUs (AMD EPYC).", "HSE06-D3(BJ) single point of a molecule in the DFT code, with a search for lower electronic states, 2 runs (2 atoms): 11 to 12 s each on 8 vCPUs (AMD EPYC).", "ωB97M-V single point of a molecule in the DFT code, with a search for lower electronic states, 2 runs (2 atoms): 30 to 52 s each on 8 vCPUs (AMD EPYC).", "rev-vdW-DF2 single point, with a search for lower electronic states (80 atoms): 45 s on 16 vCPUs (AMD EPYC).", "RPBE single point, with a search for lower electronic states (80 atoms): 48 s on 16 vCPUs (AMD EPYC).", "HSE06-D3(BJ) single point, with a search for lower electronic states (80 atoms): 22 s on one H200.", "ωB97M-V single point, with a search for lower electronic states (80 atoms): 58 s on one H100.", "rev-vdW-DF2 single points on 4 structures in the DFT code, with a search for lower electronic states (82 atoms): 242 s on 16 vCPUs (AMD EPYC).", "RPBE single points on 4 structures in the DFT code, with a search for lower electronic states (82 atoms): 439 s on 16 vCPUs (Intel Xeon).", "HSE06-D3(BJ) single points on 4 structures in the DFT code, with a search for lower electronic states (82 atoms): 69 s on one H100.", "ωB97M-V single points on 4 structures in the DFT code, with a search for lower electronic states (82 atoms): 205 s on one H200.", "r²SCAN+rVV10 single points on 4 structures in the DFT code, with a search for lower electronic states (82 atoms): 1,016 s on 16 vCPUs (AMD EPYC).", "r²SCAN+rVV10 force constants by finite differences in the DFT code, 5 runs (80 to 82 atoms): 286 to 668 s each on 16 vCPUs (AMD EPYC).", "r²SCAN+rVV10 force constants by finite differences in the DFT code, 2 runs (2 atoms): 25 to 37 s each on 8 vCPUs (AMD EPYC).", "single points of a molecule or a capped cluster in HSE06-D3(BJ), ωB97M-V, r²SCAN+rVV10, in a triple-zeta basis, in the DFT code, 7 runs (2 to 16 atoms): 3 to 15 s each on 8 vCPUs (AMD EPYC).", "CCSD(T) of a molecule or a capped cluster in a triple-zeta basis, with MP2 in a quadruple-zeta one, in the DFT code, 5 runs (14 to 16 atoms): 40 to 69 s each on 16 vCPUs (AMD EPYC, Intel Xeon).", "CCSD(T) of a molecule or a capped cluster in a triple-zeta basis, with MP2 in a quadruple-zeta one, in the DFT code, 2 runs (2 atoms): 4 to 6 s each on 8 vCPUs (AMD EPYC)."]}